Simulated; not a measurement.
{"formula": "Ge7Si9", "space_group": "Pm", "property": "surface energy and band edges", "of": {"face": "(0 0 1)", "terminations": ["Ge2Si2, with GeSi3 at 1.94 Å, Ge3Si at 3.90 Å, GeSi3 at 5.87 Å, Ge2Si2 at 7.82 Å and GeSi3 at 9.77 Å beneath it as cut", "4 Ge, with 4 Si at 1.97 Å beneath it as cut"]}, "method": {"name": "r²SCAN on a slab, with HSE06 for the band edges that are marked so", "program": "dft", "known_error": "In our tests on ten faces, ionisation energies were on average 0.4 eV off in HSE06 and 0.8 in r²SCAN, and up to 1.1 and 1.7 too low (MgO), and seven faces' affinities 0.3 and 0.4 eV off on average, and up to 0.9 and 1.2; the surface energy is untested."}, "notes": ["The band edges given are the crystal's own.", "Broken Ge–Si and Ge–Ge bonds may be left dangling, and a face that rebonds can have a far lower energy and other band edges.", "The surface stress is rough: in our test on one face of a metal, it went from 0.8 to 1.9 N/m with the mesh and the thickness.", "The slab's two sides differ, so its energy and stress are their means, and any pair of numbers is in the order of the terminations.", "The slab is bare and stoichiometric. A learned potential (PET-OMat) chose its cut and starting positions, from which r²SCAN relaxed it, with its middle held. A reconstruction may have been missed."], "caution": "Some of these results are doubtful; see the notes after them.", "values": {"mean_surface_energy_J_per_m2": 1.4, "ionisation_energy_eV": [5.05, 4.95], "electron_affinity_eV": [4.39, 4.3], "ionisation_energy_hse06_eV": [5.22, 5.09], "electron_affinity_hse06_eV": [4.23, 4.1], "work_function_eV": [5.04, 4.95], "mean_tensile_surface_stress_averaged_over_directions_N_per_m": 0.3, "outer_atoms_move_out_from_slab_middle_A": [{"Ge": -0.49, "Si": {"least": 0.17, "greatest": 0.27}}, {"Ge": {"least": -0.49, "greatest": 0.29}}]}, "structure": {"cell": {"a": 11.069, "b": 3.915, "c": 15.656, "beta": 90}, "sites": [["Ge", "1a", 0, 0, 0], ["Ge", "1a", 0.0033, 0, 0.4967], ["Ge", "1a", 0.0076, 0, 0.2487], ["Ge", "1a", 0.1261, 0, 0.6267], ["Ge", "1a", 0.1308, 0, 0.8733], ["Ge", "1a", 0.4998, 0, 0.4986], ["Ge", "1a", 0.6266, 0, 0.6267], ["Ge", "1a", 0.6306, 0, 0.3724], ["Ge", "1b", 0.253, 0.5, 0.1226], ["Ge", "1b", 0.2568, 0.5, 0.6262], ["Ge", "1b", 0.3813, 0.5, 0.2502], ["Ge", "1b", 0.3837, 0.5, 0.9964], ["Ge", "1b", 0.7574, 0.5, 0.625], ["Ge", "1b", 0.8768, 0.5, 0.2483], ["Si", "1a", 0.1286, 0, 0.1228], ["Si", "1a", 0.1329, 0, 0.3737], ["Si", "1a", 0.5038, 0, 0.7532], ["Si", "1a", 0.5066, 0, 0.2467], ["Si", "1a", 0.5094, 0, 0.9981], ["Si", "1a", 0.6292, 0, 0.123], ["Si", "1a", 0.6314, 0, 0.8745], ["Si", "1a", 1.0005, 0, 0.7511], ["Si", "1b", 0.2536, 0.5, 0.3751], ["Si", "1b", 0.2565, 0.5, 0.8725], ["Si", "1b", 0.3753, 0.5, 0.4983], ["Si", "1b", 0.3824, 0.5, 0.7516], ["Si", "1b", 0.751, 0.5, 0.1225], ["Si", "1b", 0.7534, 0.5, 0.874], ["Si", "1b", 0.7551, 0.5, 0.3749], ["Si", "1b", 0.8739, 0.5, 0.9989], ["Si", "1b", 0.8781, 0.5, 0.4972], ["Si", "1b", 0.8799, 0.5, 0.7521]], "relaxed_in": "r²SCAN", "starting_structure": "a calculated one from the Open Quantum Materials Database", "slab": {"atoms": 64, "thickness_A": 31.3, "surface_cell": {"a": 3.91, "b": 11.07, "gamma": 90.0}}}, "ground_state": {"method": "r²SCAN", "program": "dft", "energy_above_hull_meV_per_atom": 9, "magnetic_order": "none"}, "notes_on_the_results": {"notes": ["The slab has no gap, because its faces have states of their own or charge passes between them. Moments or a larger reconstruction could open a gap and lower the energy.", "HSE06 was run on a mesh that is coarse for a slab with no gap, so its band edges are less sure.", "The cut breaks 4.6 Ge–Ge (2.45 Å) and 4.6 Ge–Si (2.39 to 2.41 Å) bonds per nm², for the two new faces together.", "The remaining notes are on the crystal's structure and ground state.", "At its size, the gap in r²SCAN is typically 20 to 40% too narrow, by our tests, and can be under half the real one."]}, "run_times": {"this_property": ["The learned potential PET-OMat, first guess at the structure, which DFT may not use (32 atoms): 9 s on 4 vCPUs (Intel Xeon).", "The learned potential PET-OMat, screening and relaxations of candidate slabs, 5 runs: from 41 s (at most 128 atoms, 1 face) to 10 min (at most 128 atoms, 13 faces) on 16 vCPUs, summing to 16 min.", "r²SCAN single point, 20 runs: from 17 s (32 atoms, 72 k-points) to 12 min (192 atoms, 16 k-points, cell with vacuum) on 16 vCPUs, summing to 54 min.", "r²SCAN single point (32 atoms, 12 k-points, cell with vacuum): 50 s on 4 vCPUs (Intel Xeon).", "r²SCAN relaxation in a fixed cell, 9 runs (cell with vacuum): from 42 s (32 atoms, 12 k-points, 6 steps) to 11 min (192 atoms, 9 k-points, 7 steps) on 16 vCPUs, summing to 33 min.", "r²SCAN single point with band energies, 3 runs: from 12 s (32 atoms, 36 k-points, bands at 1 k-point) to 3.4 min (64 atoms, 56 k-points, bands at 21 k-points, cell with vacuum) on 16 vCPUs, summing to 3.8 min.", "HSE06 single point with band energies (32 atoms, 18 k-points, bands at 5 k-points): 66 s on 32 vCPUs (AMD EPYC).", "HSE06 single point, 3 runs (cell with vacuum): from 2.5 min (32 atoms, 12 k-points) to 22 min (128 atoms, 4 k-points) on 16 vCPUs (Intel Xeon), summing to 28 min.", "Together these used 36 vCPU-hours.", "These runs were for 3 cuts of its faces together."]}}